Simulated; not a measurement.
{"formula": "SrMgPdGa", "space_group": "R3m", "property": "magnetic ground state among collinear orders", "method": {"name": "r²SCAN", "program": "dft", "known_error": "On metals with no moment on V to Ni or in an f shell in our tests, it told rightly whether a magnet has a net moment or is an antiferromagnet in 4 of 7, gave moments to 7 of 18 that have no magnetic order, and made weak magnets' moments several times too large. Its competing phases and elements may have used any of our builds. Put on one zero, their energies agreed within 0.13 meV per atom in nine of ten, but about one magnetic run in fifty ended in another state."}, "notes": ["The moments are spins alone, and a site's is that within a sphere whose radius is about 0.4 of its atom's shortest bond."], "caution": "Some of these results are doubtful; see the notes after them.", "values": {"magnetic_order": "ferromagnetic", "kind_of_order_is_decided_in_this_method": true, "net_moment_μB_per_formula_unit": 0.19, "magnetisation_T": 0.022, "site_moments_μB": {"Pd": 0.03, "Ga": 0.05}, "spin_polarisation_at_fermi_level_percent": -40, "list_of_orders": [{"order": "parallel spins", "energy_meV_per_magnetic_atom": 0}, {"order": "no moments", "energy_meV_per_magnetic_atom": 5.4}]}, "structure": {"cell": {"a": 4.571, "c": 16.447}, "sites": [["Sr", "3a", 0, 0, 0], ["Mg", "3a", 0, 0, 0.4871], ["Pd", "3a", 0, 0, 0.8167], ["Ga", "3a", 0, 0, 0.1965]], "relaxed_in": "r²SCAN", "starting_structure": "a calculated one from the Alexandria database"}, "ground_state": {"method": "r²SCAN", "program": "dft", "energy_above_hull_meV_per_atom": 70}, "notes_on_the_results": {"notes": ["By their coarse meshes of k-points, the list's energies can be several meV off.", "The polarisation is averaged over about 0.1 eV, and is negative since it favours the minority spin.", "DFT often gives a metal weak moments that the real one lacks, so this one's may not be real.", "This is the lowest state found from five collinear starts. The list's distances and energies, per Pd, are from rougher runs with fewer k-points, on the structure relaxed from parallel spins. With the two compared states relaxed and with the full k-points, the best other state lies 6.0 meV per Pd higher. Most of the moment lies outside the spheres of the atoms that count as magnetic, so these energies aren't couplings between those atoms' spins."]}}